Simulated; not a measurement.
{"formula": "BaMg2Se3", "space_group": "Immm", "property": "Seebeck coefficient against doping and temperature", "of": {"carriers": "holes"}, "method": {"name": "Boltzmann equation at a constant relaxation time, on HSE06's bands with spin–orbit coupling, as our own script fitted them to its levels and r²SCAN's", "program": "The DFT code and BoltzTraP2 26.3.1", "known_error": "In our only tests with gaps over 1 eV in r²SCAN, on three oxides and TiCoSb, whose gaps reach 2.2 eV, it fell short of all 14 measured coefficients, typically by a third."}, "notes": ["BoltzTraP2 interpolated the bands from 170 k-points that symmetry leaves distinct, and misses further points near the edges by about 1 meV.", "Each mass is that of one parabolic band with as many holes and the same conductivity or Seebeck coefficient.", "The values without an axis are for grains of all orientations side by side.", "While one sign of carrier conducts, the coefficient depends on how the relaxation time changes with energy, and not on its length. The second set of values has scattering in proportion to the density of states, which in doped crystals missed measurements by more, nearly always falling short, and sometimes had the wrong sign.", "Doping only moves the Fermi level in the static crystal's bands, which is crude at 10²¹ per cm³. Phonon drag and polarons are left out, and whether the crystal can be so doped or so heated isn't calculated.", "The remaining notes are on the crystal's structure and ground state.", "The gap in r²SCAN+rVV10 is typically 20 to 30% too narrow, by our tests."], "structure": {"cell": {"a": 4.222, "b": 5.46, "c": 13.593}, "sites": [["Ba", "2a", 0, 0, 0], ["Mg", "4i", 0, 0, 0.31], ["Se", "2c", 0.5, 0.5, 0], ["Se", "4j", 0.5, 0, 0.1963]], "relaxed_in": "r²SCAN+rVV10", "starting_structure": "a calculated one from the Alexandria database"}, "values": {"net_doping_per_cm3": [1e+18, 1e+19, 1e+20, 1e+21], "seebeck_coefficient_microvolt_per_K": {"300 K": [400, 211, 72, 74], "600 K": [506, 312, 150, 120], "900 K": [610, 414, 243, 159]}, "seebeck_coefficient_with_scattering_by_density_of_states_microvolt_per_K": {"300 K": [341, 156, 29, -52], "600 K": [433, 238, 70, -36], "900 K": [500, 304, 121, -8]}, "seebeck_coefficient_by_axis_microvolt_per_K": {"a": {"300 K": [404, 216, 81, 94], "600 K": [526, 333, 178, 144], "900 K": [650, 455, 284, 182]}, "b": {"300 K": [398, 208, 66, 72], "600 K": [498, 303, 138, 116], "900 K": [596, 401, 229, 156]}, "c": {"300 K": [404, 215, 78, 59], "600 K": [513, 319, 155, 105], "900 K": [610, 414, 239, 142]}}, "conductivity_over_relaxation_time_1e18_per_ohm_m_s": {"300 K": [0.063, 0.61, 4.9, 26], "600 K": [0.052, 0.51, 4.3, 25], "900 K": [0.039, 0.38, 3.4, 23]}, "conductivity_over_relaxation_time_by_axis_1e18_per_ohm_m_s": {"a": {"300 K": [0.027, 0.26, 2.3, 20], "600 K": [0.024, 0.24, 2.2, 19], "900 K": [0.021, 0.21, 2.0, 17]}, "b": {"300 K": [0.11, 1.1, 8.5, 36], "600 K": [0.09, 0.88, 7.2, 35], "900 K": [0.064, 0.63, 5.5, 33]}, "c": {"300 K": [0.047, 0.46, 4.0, 22], "600 K": [0.041, 0.4, 3.6, 20], "900 K": [0.032, 0.31, 2.8, 18]}}, "fermi_level_below_the_valence_band_top_eV": {"300 K": [-0.06, 0.01, 0.14, 0.38], "600 K": [-0.17, -0.05, 0.11, 0.34], "900 K": [-0.33, -0.15, 0.04, 0.29]}, "conductivity_mass_in_electron_masses": {"300 K": [0.45, 0.46, 0.57, 1.1], "600 K": [0.54, 0.56, 0.65, 1.1], "900 K": [0.72, 0.73, 0.82, 1.3]}, "seebeck_mass_in_electron_masses": {"300 K": [0.48, 0.49, 0.53, 2.6], "600 K": [0.55, 0.56, 0.66, 2.3], "900 K": [0.82, 0.84, 0.99, 2.2]}, "highest_power_factor_over_relaxation_time_1e10_W_per_m_K2_s": {"300 K": 14, "600 K": 36, "900 K": 57}, "doping_at_that_power_factor_per_cm3": {"300 K": 1e+21, "600 K": 1e+21, "900 K": 1e+21}, "seebeck_coefficient_at_that_power_factor_microvolt_per_K": {"300 K": 74, "600 K": 120, "900 K": 159}, "with_a_coefficient_of_at_least_100_microvolt_per_K": {"highest_power_factor_over_relaxation_time_1e10_W_per_m_K2_s": {"300 K": 3.1}, "doping_at_that_power_factor_per_cm3": {"300 K": 3e+19}, "seebeck_coefficient_at_that_power_factor_microvolt_per_K": {"300 K": 138}}, "gap_of_these_bands_eV": 2.38}, "ground_state": {"method": "r²SCAN+rVV10", "program": "dft", "energy_above_hull_meV_per_atom": 34, "magnetic_order": "none"}, "notes_on_the_results": {"notes": ["The bands are r²SCAN's, corrected by a fit to HSE06's own levels at 46 k-points. Near the edges the fit misses a point that is left out of it by about 2 meV, on average.", "The bands have a gap of 2.38 eV, against a gap of 1.98 eV in r²SCAN with spin–orbit coupling.", "Within 0.3 eV of their top, the valence bands have maxima at Γ (one valley).", "The highest power factor is sought among the dopings of 10¹⁷ to 10²¹ per cm³ that give the coefficient the carriers' own sign, and leave the Fermi level within 0.5 eV of the gap. At 300, 600 and 900 K it is still rising at one of those limits. At 300 K its coefficient is under 100 μV/K in size, so the carriers' own conduction of heat would leave a poor thermoelectric."]}, "run_times": {"this_property": ["r²SCAN single point, 2 runs (6 atoms): 9 s (72 k-points) and 12 s (240 k-points) on 4 vCPUs (AMD EPYC).", "r²SCAN single point with band energies, 2 runs (6 atoms, 72 k-points): 6 s (bands at 8 k-points) and 18 s (bands at 78 k-points) on 4 vCPUs (AMD EPYC).", "r²SCAN+SOC single point with band energies, 3 runs (6 atoms, 72 k-points): from 7 s (bands at 50 k-points) to 19 s (bands at 100 k-points) on 16 vCPUs (AMD EPYC), summing to 35 s.", "r²SCAN+SOC single point with band energies, 2 runs (6 atoms, 72 k-points): 12 s (bands at 4 k-points) and 13 s (bands at 12 k-points) on 4 vCPUs (AMD EPYC).", "Gaussian-process model of a hybrid's correction to the bands, 3 runs: 1 s each on 4 vCPUs (AMD EPYC), summing to 3 s.", "HSE06+SOC single point with band energies, 2 runs (6 atoms, 40 k-points, light settings): 37 s (bands at 15 k-points) and 58 s (bands at 19 k-points) on 16 vCPUs (AMD EPYC).", "BoltzTraP2, band interpolation and Boltzmann transport (6 atoms, 6 bands, 170 irreducible k-points): 4 s on 4 vCPUs (AMD EPYC).", "BoltzTraP2, band interpolation and search for valleys (6 atoms, 6 bands, 170 irreducible k-points): 2 s on 4 vCPUs (AMD EPYC).", "Together these used 40 vCPU-minutes."]}}